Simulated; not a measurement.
{"title": "Infrared bands before and after a step. First ligand exchange, on hydroxylated wurtzite ZnO(0001), with 5.6 bridging OH per nm²: HfCl₄ binds at O–H and loses Cl as HCl", "sort": "first ligand exchange", "process": "Steps of this sort occur in a precursor's half-cycle of atomic layer deposition. These molecules and this surface are one of many combinations that were calculated for comparison, and need not be a working process.", "equation": "O–H* + HfCl₄ → O–HfCl₃* + HCl", "notation": "A star marks what is bound to the surface.", "surface": "hydroxylated wurtzite ZnO(0001), with 5.6 bridging OH per nm²", "molecules": ["HfCl₄, hafnium tetrachloride", "HCl, hydrogen chloride"], "series": [{"series": "on several surfaces: HfCl₄ binds at X–H and loses Cl as HCl", "what_changes": "the surface", "here": "hydroxylated wurtzite ZnO(0001), with 5.6 bridging OH per nm²"}, {"series": "on hydroxylated wurtzite ZnO(0001), with 5.6 bridging OH per nm²: MCl₄ binds at O–H and loses Cl as HCl", "what_changes": "the central atom M", "here": "Hf"}, {"series": "on hydroxylated wurtzite ZnO(0001), with 5.6 bridging OH per nm²: HfL₄ binds at O–H and loses L as HL", "what_changes": "the ligand L", "here": "Cl"}], "method": {"structures": "The slab was cut from the bulk crystal, with 4 bilayers, of which the lowest 2 are held. It has one OH for every two top Zn, at places that were sought with the learned potential PET-MAD and ranked in r²SCAN+rVV10. Its back has H on half of the O, which fills its bands. The cell has r²SCAN+rVV10's own lattice constants. The slab is undoped, so the field of the crystal's spontaneous polarisation isn't screened by carriers. A learned potential (or in a few steps a rule) proposed the step's product, and r²SCAN+rVV10 in our DFT code relaxed it and the surface before the step. Lower forms may exist. The periodic cell is 11.17 by 11.17 Å at 120°, with about 10 Å of vacuum along z. For this record each method relaxed all but the 54 held atoms again, in that same cell, by our quasi-Newton optimiser on VASP's forces, to 0.015 eV/Å unless a doubt says otherwise.", "dft": "Plane-wave PAW DFT in VASP 6.6.1, with a cutoff of 520 eV, the Γ point alone, Gaussian smearing of 0.01 eV, a dipole correction, and no spin unless a note says so. A value is r²SCAN+rVV10's unless it names another method.", "vibrations": "Each method's force constants are from central differences of its forces, at ±0.03 Å, or ±0.015 Å for an H on C, N, O, F or another H. Only the atoms whose positions are listed move: the added and the reacting groups, some other groups whose bond to H the step stretches, shortens or turns, and some of the atoms that hold them. The others are held in place, and atoms that a translation of the slab relates share their constants.", "bands": "A band gathers nearby modes with one assignment, and gives their summed intensity and their mean wavenumber, weighted by the intensities of r²SCAN+rVV10's modes. Another method's modes, and those with every moving H replaced by D, are matched by overlap, and left out where that is poor. Modes under 300 cm⁻¹ aren't given, nor the slab's own, nor most that are dark because like groups move out of phase. A band's coupling is the kinetic energy that the held neighbours would have as free masses, as a share of its own. It's stated from 4%, where the band is less sure, and the band is left out from 8%, or from 30% for a ligand's own motion. Some that are given still lie among the slab's own phonons, and would mix with them.", "assignments": "Our code makes the assignments, by each bond's share of the potential energy and the bends' kinetic energies. Shares are rough for bends, and for bonds in a ring or a bridge, so a name with a share under half is unsure too. “On” lists a group's bonded neighbours, and a dash says nothing of a bond's order. Symmetric and antisymmetric compare a bridge's bonds to like atoms, and otherwise the like bonds of the atom that is named first. A group is called hydrogen-bonded if its H points towards a C, N, O or F within 2.2 Å, and weakly so within 2.6 Å. Those limits are 2.3 and 2.9 Å for a heavier chalcogen or halogen, and 1.8 and 2.05 Å for a hydride. A force constant is the Cartesian one between the bond's two atoms, along the bond, and not a valence one.", "intensities": "An intensity is the usual double-harmonic one, per mole of cells, for only the named directions of the field. The normal one is from the slope of the whole cell's dipole, so it includes the slab's screening, and is that for a field in the vacuum. That slope is found from the forces in fields of ±0.1 V/Å in PBEsol, and otherwise from the displacements. The in-plane one sums both directions, from PBEsol's Born charges by perturbation theory, with no dipole correction. These are rough on so few k-points, and what their sum misses zero by is taken off the slab's own heavy atoms. No in-plane one is given for a structure with spin, a gap under 0.5 eV or Born charges that failed our checks, where a band that looks weak may be strong for a field along the surface.", "anharmonicity": "“With anharmonicity” is an estimate for stretches of H, which takes each bond as a Morse oscillator whose exponent is from DFT's forces at ±0.06 Å, with one exponent for all of a carbon's H. It's rough for hydrogen-bonded groups."}, "known_errors": ["Against 27 measured bands of groups on oxides and nitrides, mostly as powders or films, r²SCAN+rVV10's wavenumbers (with anharmonicity for stretches of H, and otherwise harmonic) are a median 1.5% off, or 27 cm⁻¹, with 11 too high. 25 are within 6%, and the worst is 9% off. Of 24 differences of 20 cm⁻¹ or more between like bands, 19 have the right sign, and their median error is 60%. 2 more measured bands couldn't be matched with a calculated one. 1 hadn't finished, and couldn't turn the verdict. That missed our marks, which were a median of 2.5%, nine in ten within 6%, four signs in five, and differences to 50%.", "Intensities weren't checked on surfaces. In 21 measured bands of 8 small gases, r²SCAN+rVV10's are a median 18% off, and lie between 0.7 and 1.6 times the measured ones, which are themselves unsure by 10 to 20%.", "On 10 structures, letting one more shell of atoms move moved the bands above 1200 cm⁻¹ by a median of under 0.1% (at most 0.9%), and moved or split the lower ones by a median 0.7% (at most 7.4%). The former's intensities of over 10 km/mol changed by a median of under 1% (at most 87%).", "On 10 structures, a cutoff of 800 eV with finer grids (or on a metal a finer k-mesh and semicore shells) moved the bands above 1200 cm⁻¹ by a median 0.4% (at most 0.9%), and moved or split the lower ones by a median 0.2% (at most 2.1%). The former's intensities of over 10 km/mol changed by a median 3% (at most 25%).", "Wavenumbers are unscaled, and are for this one structure at rest, with its periodic images moving in phase. Overtones, Fermi resonances, line widths, temperature, other conformers and sites, and coupling to groups that are held are all left out."], "before_the_step": {"moving_atoms": "H₃O₃", "modes_given": "8 of 18", "bands": [{"assignment": "O–H stretch of OH on three Zn", "at": "O103 O106 O107", "modes": 3, "harmonic_per_cm": {"r²SCAN+rVV10": 3798, "rev-vdW-DF2": 3668, "PBEsol": 3704}, "with_anharmonicity_per_cm": 3607, "harmonic_with_D_per_cm": 2765, "in_plane_intensity_km_per_mol": {"PBEsol": 1.4}, "bond_Å": {"r²SCAN+rVV10": 0.961, "rev-vdW-DF2": 0.972, "PBEsol": 0.971}, "force_constant_eV_per_Å2": 50.1}, {"assignment": "bend of OH on three Zn", "at": "O103 O106 O107", "modes": 4, "harmonic_per_cm": {"r²SCAN+rVV10": 590, "rev-vdW-DF2": 582, "PBEsol": 579}, "range_per_cm": [547, 593], "harmonic_with_D_per_cm": 442}, {"assignment": "bend of OH on three Zn", "at": "O103 O106 O107", "coupling_percent": 6, "modes": 1, "harmonic_per_cm": {"r²SCAN+rVV10": 437, "rev-vdW-DF2": 412, "PBEsol": 415}, "harmonic_with_D_per_cm": 345, "normal_intensity_km_per_mol": {"r²SCAN+rVV10": 0.0, "rev-vdW-DF2": 0.0, "PBEsol": 0.0}}], "strongest_left_out_for_their_coupling": ["symmetric Zn–O stretch of OH on three Zn"], "agreement": "rev-vdW-DF2's wavenumbers lie a mean 3.5% below r²SCAN+rVV10's, and it agrees on the order of 1 of 1 pair of bands 20 to 200 cm⁻¹ apart. PBEsol's wavenumbers lie a mean 3.1% below r²SCAN+rVV10's, and it agrees on the order of 1 of 1 pair of bands 20 to 200 cm⁻¹ apart.", "positions_Å": "O103 -0.31 9.63 15.46; O106 -0.31 6.41 15.46; O107 -0.31 12.86 15.46; H109 -0.45 9.64 16.41; H112 -0.45 6.42 16.41; H113 -0.45 12.87 16.41"}, "after_the_step": {"moving_atoms": "HfZn₅H₂O₃Cl₃", "modes_given": "12 of 42", "bands": [{"assignment": "O–H stretch of OH on Zn", "at": "O107", "modes": 1, "harmonic_per_cm": {"r²SCAN+rVV10": 3808, "rev-vdW-DF2": 3681}, "with_anharmonicity_per_cm": 3620, "harmonic_with_D_per_cm": 2772, "bond_Å": {"r²SCAN+rVV10": 0.961, "rev-vdW-DF2": 0.971}, "force_constant_eV_per_Å2": 50.1}, {"assignment": "O–H stretch of hydrogen-bonded OH on Hf and Zn", "at": "O103", "modes": 1, "harmonic_per_cm": {"r²SCAN+rVV10": 1991, "rev-vdW-DF2": 1843}, "harmonic_with_D_per_cm": 1474, "bond_Å": {"r²SCAN+rVV10": 1.064, "rev-vdW-DF2": 1.081}, "force_constant_eV_per_Å2": 15.2, "hydrogen_bond": "1.43 Å from H to O"}, {"assignment": "bend of OH on Hf and Zn", "at": "O103", "modes": 1, "harmonic_per_cm": {"r²SCAN+rVV10": 1301, "rev-vdW-DF2": 1279}, "harmonic_with_D_per_cm": 942}, {"assignment": "bend of OH on Hf and Zn", "at": "O103", "modes": 1, "harmonic_per_cm": {"r²SCAN+rVV10": 1180, "rev-vdW-DF2": 1161}, "harmonic_with_D_per_cm": 855, "normal_intensity_km_per_mol": {"r²SCAN+rVV10": 0.6, "rev-vdW-DF2": 0.8}}, {"assignment": "Hf–O stretch of O on Hf and Zn", "at": "O106", "modes": 1, "harmonic_per_cm": {"r²SCAN+rVV10": 809, "rev-vdW-DF2": 784}, "harmonic_with_D_per_cm": 805, "bond_Å": {"r²SCAN+rVV10": 1.854, "rev-vdW-DF2": 1.865}, "force_constant_eV_per_Å2": 30.6}, {"assignment": "bend of OH on Zn", "at": "O107", "share_percent": 76, "modes": 1, "harmonic_per_cm": {"r²SCAN+rVV10": 724, "rev-vdW-DF2": 718}, "harmonic_with_D_per_cm": 546}, {"assignment": "Hf–O stretch of OH on Hf and Zn", "at": "O103", "modes": 1, "harmonic_per_cm": {"r²SCAN+rVV10": 643, "rev-vdW-DF2": 627}, "harmonic_with_D_per_cm": 631, "bond_Å": {"r²SCAN+rVV10": 1.997, "rev-vdW-DF2": 2.006}, "force_constant_eV_per_Å2": 15.0}, {"assignment": "Zn–O stretch of OH on Zn", "at": "O107", "modes": 1, "harmonic_per_cm": {"r²SCAN+rVV10": 482, "rev-vdW-DF2": 457}, "harmonic_with_D_per_cm": 463, "bond_Å": {"r²SCAN+rVV10": 1.917, "rev-vdW-DF2": 1.934}, "force_constant_eV_per_Å2": 9.4}, {"assignment": "Zn–O stretch of O on Hf and Zn", "at": "O106", "share_percent": 69, "mixed_with": "Zn–O stretch of OH on Hf and Zn (15%)", "modes": 1, "harmonic_per_cm": {"r²SCAN+rVV10": 461, "rev-vdW-DF2": 448}, "harmonic_with_D_per_cm": 457, "bond_Å": {"r²SCAN+rVV10": 1.895, "rev-vdW-DF2": 1.906}, "force_constant_eV_per_Å2": 9.3}, {"assignment": "Zn–O stretch of OH on Hf and Zn", "at": "O103", "share_percent": 78, "mixed_with": "Zn–O stretch of O on Hf and Zn (19%)", "modes": 1, "harmonic_per_cm": {"r²SCAN+rVV10": 436, "rev-vdW-DF2": 425}, "harmonic_with_D_per_cm": 424, "bond_Å": {"r²SCAN+rVV10": 1.971, "rev-vdW-DF2": 1.982}, "force_constant_eV_per_Å2": 5.5}, {"assignment": "Hf–Cl stretch of Cl on Hf", "at": "Cl118", "modes": 1, "harmonic_per_cm": {"r²SCAN+rVV10": 373, "rev-vdW-DF2": 364}, "harmonic_with_D_per_cm": 373, "bond_Å": {"r²SCAN+rVV10": 2.354, "rev-vdW-DF2": 2.362}, "force_constant_eV_per_Å2": 14.0}, {"assignment": "torsion of OH on Zn", "at": "O107", "share_percent": 74, "coupling_percent": 6, "modes": 1, "harmonic_per_cm": {"r²SCAN+rVV10": 347, "rev-vdW-DF2": 333}}], "agreement": "rev-vdW-DF2's wavenumbers lie a mean 3.1% below r²SCAN+rVV10's, and it agrees on the order of 16 of 16 pairs of bands 20 to 200 cm⁻¹ apart.", "positions_Å": "Zn92 0.94 7.98 14.16; Zn95 0.86 11.28 14.24; Zn97 -1.98 9.68 14.10; Zn100 -2.00 12.79 14.22; Zn102 -1.96 6.57 14.16; O103 -1.79 9.91 16.05; O106 0.92 7.91 16.06; O107 -2.09 12.37 16.09; H109 -1.94 10.96 16.17; H113 -2.87 12.71 16.56; Hf115 -0.38 8.86 16.99; Cl117 -2.01 6.85 16.51; Cl118 -0.22 8.74 19.33; Cl119 1.03 11.02 16.58"}, "difference_spectrum": {"about": "r²SCAN+rVV10's harmonic spectrum of the moving groups alone, after the step less before, for a field along the normal, with Gaussian lines 20 cm⁻¹ wide at half height. These are its largest peaks above 950 cm⁻¹ that come from the bands given, each as the km/mol of one line of the same height. A band that only shifts makes a loss beside a gain, though one of the two can be too low or too weak to be listed. Gases aren't included. Nor are any groups that were held, whose intensities can change by as much or more, as an adsorbate screens or turns them.", "peaks": [{"per_cm": 3814, "mostly": "O–H stretch of OH on Zn"}, {"per_cm": 3795, "mostly": "O–H stretch of OH on three Zn"}, {"per_cm": 1991, "mostly": "O–H stretch of hydrogen-bonded OH on Hf and Zn"}, {"per_cm": 1301, "mostly": "bend of OH on Hf and Zn"}]}, "notes": ["PBEsol gives no values after the step. It relaxed to another structure than r²SCAN+rVV10's, in which H109 has crossed its hydrogen bond, and lies 1.15 Å from O107 and 1.28 Å from O103."], "run_times": ["r²SCAN+rVV10 relaxation in VASP, after a rough warm-up in PBEsol, 2 runs (114 to 117 atoms): 1,413 to 6,712 s each on 32 vCPUs (AMD EPYC, Intel Xeon).", "r²SCAN+rVV10 force constants and dipole derivatives by finite differences in VASP, after a rough warm-up in PBEsol, 6 runs (114 to 117 atoms): 2,384 to 12,257 s each on 32 vCPUs (AMD EPYC).", "rev-vdW-DF2 relaxation in VASP, after a rough warm-up in PBEsol, 2 runs (114 to 117 atoms): 2,090 to 14,425 s each on 16 vCPUs (AMD EPYC).", "rev-vdW-DF2 force constants and dipole derivatives by finite differences in VASP, after a rough warm-up in PBEsol, 5 runs (114 to 117 atoms): 2,523 to 17,934 s each on 16 vCPUs (AMD EPYC, Intel Xeon).", "PBEsol relaxation in VASP, after a rough warm-up in PBEsol, 2 runs (114 to 117 atoms): 740 to 6,008 s each on 16 vCPUs (AMD EPYC, Intel Xeon).", "PBEsol force constants and dipole derivatives by finite differences in VASP, after a rough warm-up in PBEsol, 5 runs (114 to 117 atoms): 1,420 to 12,975 s each on 16 vCPUs (AMD EPYC, Intel Xeon).", "PBEsol Born charges by perturbation theory in VASP, after a rough warm-up in PBEsol, 2 runs (114 to 117 atoms): 5,021 to 35,405 s each on 16 vCPUs (AMD EPYC, Intel Xeon).", "PBEsol forces in two fields along the normal in VASP, after a rough warm-up in PBEsol, 2 runs (114 to 117 atoms): 818 to 1,321 s each on 16 vCPUs (AMD EPYC, Intel Xeon)."]}